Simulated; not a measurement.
{"formula": "Y2AuAl6Ge4", "space_group": "R-3m", "property": "Bader charges", "method": {"name": "r²SCAN, with Bader's analysis of the density", "program": "our DFT code", "known_error": "In our tests on over 100 crystals, our DFT code's and VASP's mean charges of an element differed by 0.01 e in the median, and by about 0.3 e at most, in perchlorates, where our DFT code's match a calculation with all the electrons."}, "notes": ["Sites are numbered by element in the order of the structure's list, and are given only where an element's atoms differ by 0.05 e or more.", "A Bader charge is not an oxidation state: in a salt it's usually smaller, and in an alloy it also counts how the atoms share the space.", "Our own script averages the atoms' charges, and gives any maximum of the density on a bond between two like atoms of a non-metal or metalloid to those atoms.", "Electrons between the atoms, as in an electride, count as an atom's unless the density has a maximum there.", "The values leave out spin–orbit coupling."], "structure": {"cell": {"a": 4.217, "c": 50.934}, "sites": [["Y", "6c", 0, 0, 0.4339], ["Au", "3a", 0, 0, 0], ["Al", "6c", 0, 0, 0.0504], ["Al", "6c", 0, 0, 0.1851], ["Al", "6c", 0, 0, 0.318], ["Ge", "6c", 0, 0, 0.135], ["Ge", "6c", 0, 0, 0.2663]], "relaxed_in": "r²SCAN", "starting_structure": "a calculated one, made by putting other elements into a structure from the Materials Project or the Crystallography Open Database and relaxing it with the learned potential PET-OMat"}, "values": {"mean_charges_e": {"Y": 1.67, "Au": -4.14, "Al": 1.81, "Ge": -2.52}, "charges_of_unlike_sites_e": {"Al1": 1.78, "Al2": 1.73, "Al3": 1.93}, "mean_basin_volumes_Å3": {"Y": 16.6, "Au": 39.4, "Al": 8.4, "Ge": 34.6}}, "ground_state": {"method": "r²SCAN", "program": "our DFT code", "energy_above_hull_meV_per_atom": 0, "magnetic_order": "none"}, "run_times": {"this_property": ["Our DFT code, r²SCAN single point with Bader charges (13 atoms, 361 k-points): 28 s on 4 vCPUs (AMD EPYC)."]}}